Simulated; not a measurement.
{"formula": "HfO2", "space_group": "Pca2_1", "property": "point defect", "of": {"defect": "Ce on Hf's site"}, "method": {"name": "HSE06 supercell at one k-point, with the atoms relaxed from where r²SCAN left them after a search in PBEsol, and corrected for its size, with r²SCAN's changes of energy in a larger supercell of 192 atoms", "program": "VASP 6.6.1, with our DFT code for the band gap and the permittivities, and pydefect 0.10.1 for the correction", "known_error": "Levels of a 4f shell weren't checked against measurement, but in r²SCAN Eu's lay 1.1 and 2.9 eV nearer the valence band, in two crystals, than an empirical model of spectra puts them; those tests had no larger supercell and no relaxation in the hybrid. This method failed a later check on impurities of many sorts, though it would have passed without the cases in Ge. It missed 11 of 52 measured levels, and we allowed at most a fifth. With each missed one put at a band edge, it was off by 17% of the gap on average, and a guess of mid-gap by 24%. That leaves out 54 more, which it hadn't settled or hadn't been run for. Of the 33 in hosts other than Ge it missed 2, and was off by 9%, against that guess's 24%."}, "notes": ["Charges from +2 to −2 were calculated, in a supercell of 96 atoms whose images lie 10.5 Å apart. There, at one mean-value k-point, away from Γ, VASP relaxed 43 defect structures with PBEsol, and then, with r²SCAN, the best at each charge that the defect held. A relaxation stops, often at its first step in the second functional, once it is predicted to gain under 4 meV more in the first or 8 meV in the second, and that gain is counted. One that runs out of steps may have up to 50 meV left. The size correction (after Kumagai and Oba) uses a static permittivity of 19 to 24 by axis.", "VASP then relaxed the perfect cell and five of the defect's structures in HSE06, on the same lattice. The perfect cell's atoms moved by up to 0.01 Å, which gained 0.02 eV, and the defect's structures were given the same moves beforehand. The valence-band top is the perfect cell's highest level, moved by r²SCAN's step from its k-point to the true top, and the gap of 6.1 eV is HSE06's by our DFT code. These values leave out spin–orbit coupling, which narrows the ground state's gap by 0.05 eV.", "The remaining notes are on the crystal's structure and ground state.", "The gap in r²SCAN is typically 20 to 30% too narrow, by our tests."], "caution": "Some of these results are doubtful; see the notes after them.", "structure": {"cell": {"a": 5.247, "b": 5.031, "c": 5.06}, "sites": [["Hf", "4a", 0.0325, 0.233, 0], ["O", "4a", 0.133, 0.43, 0.3602], ["O", "4a", 0.2321, 0.9611, 0.7499]], "relaxed_in": "r²SCAN", "starting_structure": "a calculated one from the Materials Project"}, "values": {"host_band_gap_eV": 6.08, "stable_charges": null, "transition_levels": [{"charges": "+2/+1", "above_valence_band_eV": null, "below_conduction_band_eV": null}, {"charges": "+1/0", "above_valence_band_eV": null, "below_conduction_band_eV": null}, {"charges": "0/-1", "above_valence_band_eV": 3.39, "below_conduction_band_eV": 2.7}, {"charges": "-1/-2", "above_valence_band_eV": null, "below_conduction_band_eV": null}], "capture_of_a_carrier": {"charge_before": -1, "captures": "hole", "zero_phonon_line_eV": 3.39, "relaxation_energy_eV": 0.99, "mean_phonon_energy_meV": 74, "huang_rhys_factor": 13.4, "classical_barrier_to_nonradiative_capture_eV": 1.45, "emission_peak_if_radiative_eV": 2.4, "emission_width_at_300_K_eV": 0.68}}, "ground_state": {"method": "r²SCAN", "program": "our DFT code", "energy_above_hull_meV_per_atom": 20, "magnetic_order": "none"}, "notes_on_the_results": {"notes": ["The study in r²SCAN has these doubts. At a charge of −2, but for the move of the conduction-band bottom to HSE06's, electrons are bound hardly more deeply than in the perfect crystal, if at all, and may lie on the host. So that charge isn't counted. A hole traps itself beside it by 0.60 eV, and in the perfect crystal by 0.56 eV, so the defect hardly binds it, and the energy and levels at a charge of +1 aren't counted. Whether a charge more negative than −1 is stable isn't known, since that turns on an energy that this method can't give. The hybrid started only from its structures, so a level beside a charge of +1 and −2 isn't settled here either.", "With r²SCAN, VASP also relaxed the states that are stable or nearly so in a larger supercell, of 192 atoms whose images lie 14.3 Å apart, and corrected them likewise. That changed their energies by +0.02 eV at +2, +0.03 eV at +1, −0.01 eV at 0, −0.04 eV at −1 and −0.08 eV at −2. HSE06 wasn't run in that cell, and its energies at those charges are given the same changes.", "As the Fermi level rises through the gap, the defect's charge seems to go from +2 to +1, then 0, then −1, then −2. (+2/+1) isn't settled, and came out 0.31 eV above the valence-band top and 5.77 eV below the conduction-band bottom. (+1/0) isn't settled, and came out 0.36 eV above the valence-band top and 5.72 eV below the conduction-band bottom. (0/−1) lies 3.39 eV above the valence-band top and 2.70 eV below the conduction-band bottom. (−1/−2) isn't settled, and came out 5.96 eV above the valence-band top and 0.12 eV below the conduction-band bottom.", "Counting from the valence-band top, the study from r²SCAN's energies, in the same gap, has (+1/0) at 0.60 eV; (0/−1) at 3.68 eV; (−1/−2) at 5.80 eV. That study's energy at a charge of +1 isn't plain r²SCAN's, whose self-interaction tends to spread a carrier. The trapped hole's energy is taken from its orbital, as calculated in the same structure without that carrier. Not all of that study's levels are settled.", "At a charge of 0, it has 7 O at 2.10 to 2.38 Å, where Hf had 7 O at 2.03 to 2.25 Å. At a charge of −1, with one unpaired electron and 98% of the atoms' spin on one Ce, it has 7 O at 2.21 to 2.44 Å, where Hf had 7 O at 2.03 to 2.25 Å. At a charge of +1, with one unpaired electron and 66% of the atoms' spin on one O, it has 7 O at 2.11 to 2.37 Å, where Hf had 7 O at 2.03 to 2.25 Å. At a charge of −2, with two unpaired electrons and 63% of the atoms' spin on one Ce, it has 7 O at 2.24 to 2.49 Å, where Hf had 7 O at 2.03 to 2.25 Å. At a charge of +2, it has 7 O at 2.09 to 2.39 Å, where Hf had 7 O at 2.03 to 2.25 Å, and lies 0.3 Å off the site, and one O atom has moved 1.0 Å off its site.", "The defect's own relaxation in HSE06 gained 0.04 eV at +2, 0.03 eV at +1, 0.01 eV at 0, 0.02 eV at −1 and 0.12 eV at −2. With self-interaction taken out, the study in r²SCAN traps a hole 0.60 eV from the valence-band top, at a charge of +1. Methods can differ by half an eV or more on such a carrier, even on one structure.", "At a charge of −1 the defect can capture a hole from the valence-band top, which frees 3.39 eV. The atoms then move, by 1.4 amu^½ Å in mass-weighted distance, and give 0.99 eV to phonons, so the emission peaks at 2.40 eV. Of that relaxation, 0.33 eV is the correction for the cell's size, mostly for the ions' polarisation beyond it. The motion and its forces are only those within the cell. By the forces that set off that motion, the phonons' mean energy is 74 meV, and so the Huang–Rhys factor is 13. That makes the band 0.64 eV wide at half its height in the cold, and 0.68 eV at 300 K. The two states' parabolas cross 1.4 eV up, which is the classical barrier to capture without light. Any error in HSE06's gap passes into these energies. Stiff modes rule the phonons' mean energy, so the Huang–Rhys factor is a lower bound. This isn't the light of a transition within Ce's own d or f shells, which wasn't calculated. In our one test, HSE06 put the emission of C in GaN 0.6 eV too low.", "Where Ce has a partly filled d or f shell, its levels are less sure, since its starting structures and spins are r²SCAN's, and a hybrid too can misplace such a shell. Spin–orbit coupling is left out, though it is strong in the f shell of Ce. That near the conduction-band bottom, and at so high a charge, (−1/−2) may not lie in the gap at all, given the error of the correction for the cell's size.", "Each charge's spin was chosen in PBEsol, at a k-point that splits degenerate levels, so a higher one may be the true one. An electron that might trap itself beside it wasn't sought. This Ce has no valence electron left to give once the defect's charge is 0, so at +2 the further holes are on the host's atoms, some of which may have formed a new bond. Only the nearest neighbours are listed, so longer bonds may be left out.", "HSE06 often makes so wide a gap too narrow, by a few tenths of an eV or, in the widest, by over 2 eV, so levels may lie further from one edge or both than is given, and one just inside the true gap may be missed.", "The remaining notes are on the crystal's structure and ground state.", "The crystal lies 20 meV per atom above another structure of this formula, a measured one (COD 1528988) in space group P2_1/c."]}, "run_times": {"this_property": ["Our DFT code, r²SCAN single point (12 atoms, 96 k-points): 13 s on 4 vCPUs (AMD EPYC).", "Our DFT code, HSE06 single point with band energies (12 atoms, 36 k-points, bands at 10 k-points): 60 s on 16 vCPUs (AMD EPYC).", "Our DFT code, r²SCAN single point with band energies (12 atoms, 128 k-points, bands at 4 k-points): 17 s on 4 vCPUs (AMD EPYC).", "Our DFT code, r²SCAN DFPT Γ-point phonons, permittivity and Born charges with their ground state (12 atoms, 96 k-points, further k-points of its own for the field's response): 32 s on 16 vCPUs (AMD EPYC).", "pydefect, finite-size charge corrections, 59 runs: 2 to 5 s each on 4 vCPUs, summing to 2.9 min.", "Its runs, timed or not, include those on the perfect crystal, and the semilocal search for the defect's structures."]}}